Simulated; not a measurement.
{"formula": "SrCaMgBi2", "space_group": "Cmc2_1", "property": "second-order optical susceptibility", "method": {"name": "r²SCAN perturbation theory to third order, for the electrons at low frequency with the ions held, on the structure from r²SCAN+rVV10", "program": "The DFT code, with our own scripts for the figures over directions", "known_error": "In our tests on CdTe, ZnGeP₂, GaAs and ZnO, whose gaps in r²SCAN are under 1.5 eV, the largest entries were 1.2, 1.2, 1.35 and 3.2 times those measured with infrared light (ZnO's by Zu et al., arXiv:2304.14532), and a smaller entry was far rougher."}, "notes": ["The response has local fields but no excitons, and keeps r²SCAN's own gap, which is about 0.6 eV on its k-mesh, though a mesh can miss the band edges.", "d is half of χ⁽²⁾, in Voigt's notation with x, y and z along a, b and c. Symmetry, and Kleinman's at low frequency, gives the entries that aren't listed, and all change sign in the inverted crystal.", "A powder's d is Kurtz and Perry's root mean square over orientations, which ignores phase matching. The largest d is a size, without its sign.", "If spin–orbit coupling, which this response leaves out, makes the real gap narrower than r²SCAN's is without it, the electrons' response is probably larger, and if it closes or inverts the gap these values don't hold.", "The tests that give the known error had no compound of Bi.", "The remaining notes are on the crystal's structure and ground state.", "The ground state's two gaps alone don't show whether spin–orbit coupling has inverted the bands.", "Without spin–orbit coupling, the gap in r²SCAN+rVV10 of a compound of Pb, Bi or Po can be far wider than the real one, as it is in PbTe and Bi₂Te₃.", "With spin–orbit coupling a gap in r²SCAN+rVV10 is usually too narrow, unless the bands are inverted, so it needn't be nearer the real one than the gap without."], "values": {"powder_d_pm_per_V": 25.9, "largest_d_with_pump_and_harmonic_polarised_alike_pm_per_V": 41.5, "light_polarised_for_that_d": "at θ = 36° from z and φ = 0° from x", "d_pm_per_V": {"d33": -37.6, "d31": -25.8, "d32": 20.4}, "refractive_indices_for_light_polarised": {"along a": 3.269, "along b": 3.251, "along c": 3.281}, "miller_ratio_pm_per_V": 0.029}, "structure": {"cell": {"a": 4.798, "b": 18.331, "c": 7.412}, "sites": [["Sr", "4a", 0, 0.1978, 0], ["Ca", "4a", 0, 0.02, 0.2968], ["Mg", "4a", 0, 0.4035, 0.1245], ["Bi", "4a", 0, 0.1715, 0.5179], ["Bi", "4a", 0, 0.4371, 0.517]], "relaxed_in": "r²SCAN+rVV10", "starting_structure": "a guess, made by putting other elements into another crystal's structure, and relaxing or resizing it with learned potentials"}, "ground_state": {"method": "r²SCAN+rVV10", "program": "dft", "energy_above_hull_meV_per_atom": 0, "magnetic_order": "none"}, "notes_on_the_results": {"notes": ["Miller's ratio is the powder's d over the cube of the mean linear susceptibility. The run bounds its own numerical error at 0.42 pm/V in an entry of d."]}, "run_times": {"this_property": ["r²SCAN DFPT Raman tensors and χ⁽²⁾ with their ground state (10 atoms, 75 k-points, 1,521-point k-mesh for the density and further k-points of its own for the field's response): 14 min on 16 vCPUs (AMD EPYC)."]}}